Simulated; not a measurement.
{"stack_from_the_bottom_up": "Mo(110) | about 4 Å of melt-quenched MoO2 | Mo(110)", "subject": "The electrical resistance and the adhesion of a thin melt-quenched film between two conductors, as at the floor of a via in a chip's wiring.", "series": ["Films of melt-quenched MoO2 between two crystals of Mo(110) (what changes is the film's thickness)"], "method": {"structure": "Plane-wave PAW r²SCAN in our DFT code, at 0 K, with a smooth cutoff centred on 540 eV and no spin–orbit coupling. The slab has 147 atoms and 84 Å², with vacuum beyond it and a dipole correction. Its crystals share one plane lattice, at which each bulk was relaxed along the normal. Each lead's outer planes keep that bulk's spacing, and the upper ones move as one block. The rest was relaxed with 10 k-points in the plane and 0.2 eV of Gaussian smearing, without spin.", "search": "The film's atoms were placed at random and heated to 3750 K between frozen leads, at a chosen density, on the learned potential PET-MAD-XS. It was cooled at once or within up to 7 ps (with every mass set to 40 u), and then briefly warmed to 700 K with the leads and its thickness free. Of 45 such quenches, PET-MAD picked the lowest that kept both leads whole and were nowhere much ordered, or else the least ordered. r²SCAN relaxed 3, which can order one further, and its lowest is given. So they're small samples of a very fast quench, chosen against order, and neither the film's lowest form nor a deposited film.", "resistance": "Landauer transmission at zero bias between two semi-infinite perfect crystals, from plane-wave PAW DFT in our DFT code, in r²SCAN, PBEsol and LAK (the meta-GGA of Lebeda, Aschebrock and Kümmel), all on one structure. The junction's potential comes from a slab of 267 atoms, with about 15 Å or more of each crystal, k-points that span 38 Å or more, a Gaussian smearing of 0.1 eV and no search for lower electronic states. Each crystal's potential comes from a bulk run of its own. The plane waves fade out smoothly around 540 eV in r²SCAN, 510 eV in PBEsol and 570 eV in LAK. The conductance per area, G, is averaged over the electrons' energies at 300 K, with the atoms at rest, and is summed over 62 inequivalent k-points in r²SCAN, on a fixed mesh of 12×10. With G₁ and G₂ the perfect crystals' ballistic conductances, the specific resistance is 1/G − (1/G₁ + 1/G₂)/2, a formula that takes the arriving electrons' directions to be randomised. 1 fΩ m² is 10⁻¹⁵ Ω m².", "adhesion": "The stack is parted at the weakest rigid cut that was found, which may run through the film, along one of its faces or just inside a lead. The rigid work of separation leaves each half's atoms as they were. The potentials ranked 91 partings, and r²SCAN their best. The relaxed work is the same cut's, and is lowered by any energy that the quenched film frees by rearranging, so that cut or another may relax to much less. The whole film is also parted rigidly from each lead, which strips off any of its light atoms that have bonded to that lead, and can leave one with no neighbour. Each half keeps the stack's plane lattice, and for the relaxed work was shaken and relaxed by r²SCAN, with no search for reconstructions. The energies are single points with 22 k-points and 0.15 eV of smearing, extrapolated to none, each with a search for lower electronic states, which tries other magnetic orders in r²SCAN only. PBEsol and RPBE use r²SCAN's structures, scaled evenly to their own mean volume of the two leads."}, "checks_and_errors": {"resistance": "This method missed its lab check. On sharp joins of 27 pairs of elemental metals, the main method differed from the resistances measured in cold, mostly sputtered multilayers by a factor of 1.8 on average, with 16 too high, and several off by over threefold. A magnet counted by a quarter of the sum of its two spins' resistances. Without the 4 pairs that mix most in those samples the mean factor was 1.6. Where two pairs' measurements differ by over 75%, it ordered them rightly 83% of the time. Through a layer of h-BN it was many orders of magnitude under the one measurement, whose transferred sheet may not have been in clean contact. We found no usable measurement for a conducting liner, a residue or a compound's join. As a second code, SIESTA with TBtrans repeated 88 of our smaller junctions in PBEsol, on the same structures and by the same formula. Of those, 53 had a liner or residue, and 81 were drawn at random. It gave no result on 2 more. It hadn't finished 2 more. Our DFT code's whole resistance differed from SIESTA's by a median 1.9%, and by at most 17%.", "adhesion": "Works of adhesion missed our lab check, on 12 similar pairs, nearly all with Cu. Clean cells at 0 K differed from the measurements, most of which were made hot, by 99% of their size on average (10 too high).", "our_tests_of_these_stacks": "In 12 stacks without a quenched film, longer leads with refined k-points moved the resistance by under 4%, but by 9% through graphene, and in eight denser k-points moved the work by under 1%. The other samples show how much the arrangement matters. No wider repeat or slower quench was tried.", "limits": "Each sample is one small periodic patch, whose atoms are at rest. Semilocal functionals can make an oxide or a nitride conduct too well."}, "layers_in_r²SCAN": {"lower Mo": {"crystal": "bcc", "surface_cells": 12, "principal_strains_in_the_plane_percent": [0.0, 0.0], "strain_along_the_normal_percent": 0.0}, "MoO2": {"atoms": {"Mo": 9, "O": 18}, "atoms_per_nm2": 32.1, "range_of_their_heights_A": 3.05}, "upper Mo": {"crystal": "bcc", "surface_cells": 12, "principal_strains_in_the_plane_percent": [0.0, 0.0], "strain_along_the_normal_percent": 0.0, "least_angle_between_its_closest_rows_and_those_of_the_crystal_below_deg": 0}}, "resistance": {"by_method": {"r²SCAN": {"specific_resistance_fOhm_m2": 3.69, "conductance_per_fOhm_m2": 0.2195, "perfect_crystal's_ballistic_conductance_per_fOhm_m2": 1.16, "percent_of_channels_reflected": 81.0, "change_in_the_resistance_on_every_other_k_point_percent": -0.3}, "PBEsol": {"specific_resistance_fOhm_m2": 3.24, "conductance_per_fOhm_m2": 0.2456, "perfect_crystal's_ballistic_conductance_per_fOhm_m2": 1.2, "percent_of_channels_reflected": 79.5, "change_in_the_resistance_on_every_other_k_point_percent": -0.7}, "LAK": {"specific_resistance_fOhm_m2": 4.14, "conductance_per_fOhm_m2": 0.1988, "perfect_crystal's_ballistic_conductance_per_fOhm_m2": 1.12, "percent_of_channels_reflected": 82.2, "change_in_the_resistance_on_every_other_k_point_percent": -0.2}}, "range_across_methods_as_percent_of_their_mean": 24.4, "what_it_adds_to_a_via_of_10_by_10_nm_in_r²SCAN_ohm": 36.9}, "adhesion": {"the weakest cut": {"rigid_work_of_separation_J_m2": {"r²SCAN": 2.62, "PBEsol": 2.5, "RPBE": 1.55}, "relaxed_work_of_separation_J_m2": {"r²SCAN": 0.59, "PBEsol": 0.54, "RPBE": -0.3}, "where": "The cut leaves 11 O + 9 Mo of the film below it and 7 O above.", "work_functions_of_the_relaxed_faces_in_r²SCAN_eV": {"lower half": 4.99, "upper half": 5.21}}, "lower Mo | MoO2": {"rigid_work_of_parting_the_whole_film_from_that_lead_J_m2": {"r²SCAN": 4.72, "PBEsol": 4.98, "RPBE": 3.95}}, "MoO2 | upper Mo": {"rigid_work_of_parting_the_whole_film_from_that_lead_J_m2": {"r²SCAN": 8.46, "PBEsol": 8.52, "RPBE": 7.0}}}, "other_samples": [{"r²SCAN_energy_over_the_given_form_J_m2": 0.031, "r²SCAN_specific_resistance_fOhm_m2": 3.52, "spin": "Unlike the given form's, its transmission has moments of up to 0.7 μB.", "r²SCAN_rigid_work_of_separation_J_m2": 2.6, "r²SCAN_relaxed_work_of_separation_J_m2": 0.85, "notes": ["The cut leaves 9 O of the film below it and 9 Mo + 9 O above.", "As the halves relaxed, 9 of the film's 27 atoms moved by over 0.5 Å, and the furthest went 1.8 Å."]}, {"r²SCAN_energy_over_the_given_form_J_m2": 0.169, "r²SCAN_specific_resistance_fOhm_m2": 3.38, "r²SCAN_rigid_work_of_separation_J_m2": 2.49, "r²SCAN_relaxed_work_of_separation_J_m2": 0.97, "notes": ["The cut leaves 12 O + 9 Mo of the film below it and 6 O above.", "As the halves relaxed, 16 of the film's 27 atoms moved by over 0.5 Å, and the furthest went 1.6 Å."]}], "bonds_and_charges_in_r²SCAN": {"MoO2": {"its_atoms": {"O": {"atoms": 18, "mean_bader_charge_e": -1.16}, "Mo": {"atoms": 9, "mean_bader_charge_e": 1.15}}, "their_neighbours": {"O-O": {"shortest_A": 2.37}, "O-Mo": {"shortest_A": 1.93, "within_2.53_A": {"for_each_atom": 3.9, "mean_A": 2.09}}, "Mo-O": {"shortest_A": 1.93, "within_2.53_A": {"for_each_atom": 3.7, "mean_A": 2.07}}, "Mo-Mo": {"shortest_A": 2.41, "within_3.48_A": {"for_each_atom": 8.0, "mean_A": 2.97}}}, "the_leads'_atoms_that_it_touches_beyond_that_range": {"Mo": {"atoms": 24, "mean_bader_charge_e": 0.41}}}, "the leads' deeper relaxed planes": {"lower Mo": {"Mo": {"atoms": 24, "mean_bader_charge_e": 0.02}}, "upper Mo": {"Mo": {"atoms": 24, "mean_bader_charge_e": 0.03}}}, "net_bader_charge_e_per_nm2": {"lower Mo": 2.9, "MoO2": -12.4, "upper Mo": 9.6}}, "notes": ["With only 9 heavy atoms, the film is too small to be called ordered or disordered.", "Of its 18 O atoms, the lower lead bonds to 6 and the upper to 12. So its formula is only what was put in, and its own metal has less O to itself than in bulk MoO2.", "As the halves relaxed, 12 of the film's 27 atoms moved by over 0.5 Å, and the furthest went 1.6 Å.", "The relaxed work is small or negative in RPBE, where the halves' rearranging gains about as much as the cut costs.", "r²SCAN found moments of up to 0.5 μB in the rigid lower half, counting the slab's far faces. The other methods' single points lost them, so those moments may be an artefact of r²SCAN."], "structure": {"about": "The relaxed slab. Its first 24 atoms and its next 24 are perfect crystal, which the lower and the upper lead continue.", "cell_A": [[8.9118, 0.0, 0.0], [-4.4559, 9.4524, 0.0], [0.0, 0.0, 37.0]], "atoms_A": [["Mo", 4.456, 3.151, 8.728], ["Mo", 6.684, 1.575, 8.728], ["Mo", 0.0, 0.0, 8.728], ["Mo", -2.228, 7.877, 8.728], ["Mo", 0.0, 6.302, 8.728], ["Mo", 2.228, 4.726, 8.728], ["Mo", 2.228, 1.575, 8.728], ["Mo", 4.456, 0.0, 8.728], ["Mo", 2.228, 7.877, 8.728], ["Mo", 4.456, 6.302, 8.728], ["Mo", -2.228, 4.726, 8.728], ["Mo", 0.0, 3.151, 8.728], ["Mo", 4.456, 1.575, 6.5], ["Mo", 6.684, 0.0, 6.5], ["Mo", 4.456, 7.877, 6.5], ["Mo", -2.228, 6.302, 6.5], ["Mo", 0.0, 4.726, 6.5], ["Mo", 2.228, 3.151, 6.5], ["Mo", 2.228, 0.0, 6.5], ["Mo", 0.0, 7.877, 6.5], ["Mo", 2.228, 6.302, 6.5], ["Mo", 4.456, 4.726, 6.5], ["Mo", 6.684, 3.151, 6.5], ["Mo", 0.0, 1.575, 6.5], ["Mo", -2.181, 4.978, 27.686], ["Mo", 0.047, 3.402, 27.686], ["Mo", 2.275, 1.827, 27.686], ["Mo", 4.503, 0.251, 27.686], ["Mo", 2.275, 8.128, 27.686], ["Mo", 4.503, 6.553, 27.686], ["Mo", 4.503, 3.402, 27.686], ["Mo", 6.73, 1.827, 27.686], ["Mo", 0.047, 0.251, 27.686], ["Mo", -2.181, 8.128, 27.686], ["Mo", 0.047, 6.553, 27.686], ["Mo", 2.275, 4.978, 27.686], ["Mo", -2.181, 6.553, 29.914], ["Mo", 0.047, 4.978, 29.914], ["Mo", 2.275, 3.402, 29.914], ["Mo", 4.503, 1.827, 29.914], ["Mo", 6.73, 0.251, 29.914], ["Mo", 4.503, 8.128, 29.914], ["Mo", 4.503, 4.978, 29.914], ["Mo", 6.73, 3.402, 29.914], ["Mo", 0.047, 1.827, 29.914], ["Mo", 2.275, 0.251, 29.914], ["Mo", 0.047, 8.128, 29.914], ["Mo", 2.275, 6.553, 29.914], ["Mo", 4.493, 7.839, 15.285], ["Mo", -2.256, 6.284, 15.401], ["Mo", -0.043, 4.792, 15.402], ["Mo", 2.217, 3.198, 15.45], ["Mo", 4.462, 1.547, 15.565], ["Mo", 6.733, 0.011, 15.478], ["Mo", 2.154, 6.357, 15.344], ["Mo", 4.435, 4.72, 15.376], ["Mo", 6.674, 3.184, 15.361], ["Mo", 0.025, 1.628, 15.433], ["Mo", 2.215, 0.004, 15.37], ["Mo", -0.136, 7.788, 15.493], ["Mo", 4.451, 6.291, 13.126], ["Mo", 6.667, 4.734, 13.154], ["Mo", 0.002, 3.162, 13.184], ["Mo", 2.244, 1.586, 13.215], ["Mo", 0.017, 9.434, 13.24], ["Mo", 2.212, 7.894, 13.178], ["Mo", 2.22, 4.724, 13.189], ["Mo", 4.444, 3.123, 13.184], ["Mo", 6.678, 1.568, 13.235], ["Mo", -0.006, 0.018, 13.161], ["Mo", -2.221, 7.9, 13.171], ["Mo", -0.018, 6.298, 13.183], ["Mo", 4.448, 4.726, 10.952], ["Mo", 6.688, 3.149, 10.95], ["Mo", 0.005, 1.581, 10.967], ["Mo", 2.237, 0.002, 10.966], ["Mo", -0.007, 7.886, 10.962], ["Mo", 2.217, 6.302, 10.95], ["Mo", 2.226, 3.147, 10.954], ["Mo", 4.458, 1.583, 10.979], ["Mo", 6.678, 0.002, 10.962], ["Mo", 4.458, 7.878, 10.944], ["Mo", -2.221, 6.295, 10.946], ["Mo", 0.005, 4.731, 10.953], ["Mo", 6.677, 0.319, 21.022], ["Mo", 4.448, 8.129, 21.149], ["Mo", -2.293, 6.455, 21.085], ["Mo", 0.009, 4.99, 20.952], ["Mo", 2.307, 3.479, 21.194], ["Mo", 4.364, 1.729, 20.916], ["Mo", -0.167, 8.107, 20.951], ["Mo", 2.295, 6.556, 20.929], ["Mo", 4.469, 5.022, 21.051], ["Mo", 6.697, 3.306, 20.797], ["Mo", 0.043, 1.875, 21.137], ["Mo", 2.143, 0.12, 20.846], ["Mo", 6.7, 1.837, 23.223], ["Mo", 0.041, 0.236, 23.228], ["Mo", -2.192, 8.118, 23.237], ["Mo", 0.033, 6.551, 23.204], ["Mo", 2.254, 4.992, 23.235], ["Mo", 4.545, 3.408, 23.205], ["Mo", 4.469, 0.263, 23.18], ["Mo", 2.223, 8.124, 23.231], ["Mo", 4.486, 6.549, 23.268], ["Mo", -2.195, 4.964, 23.189], ["Mo", -0.003, 3.397, 23.22], ["Mo", 2.296, 1.824, 23.196], ["Mo", 6.736, 3.396, 25.457], ["Mo", 0.054, 1.83, 25.46], ["Mo", 2.275, 0.249, 25.46], ["Mo", 0.044, 8.13, 25.461], ["Mo", 2.27, 6.561, 25.48], ["Mo", 4.506, 4.971, 25.462], ["Mo", 4.496, 1.822, 25.456], ["Mo", 6.724, 0.255, 25.451], ["Mo", 4.501, 8.124, 25.464], ["Mo", -2.179, 6.546, 25.459], ["Mo", 0.043, 4.988, 25.47], ["Mo", 2.276, 3.406, 25.44], ["O", 0.105, 1.687, 17.547], ["Mo", 4.108, 3.345, 17.639], ["Mo", 7.044, 1.816, 17.536], ["O", 5.568, 5.934, 19.13], ["O", 3.028, 7.856, 16.837], ["O", 0.87, 3.307, 19.835], ["O", 5.798, 3.008, 18.613], ["O", -0.159, 7.639, 17.573], ["O", 3.786, 3.558, 19.803], ["O", 0.61, 6.622, 19.792], ["O", -1.179, 4.437, 19.317], ["O", -3.521, 8.697, 19.369], ["O", 2.977, 1.261, 19.384], ["O", 2.708, 5.876, 18.791], ["O", 2.191, 3.352, 17.461], ["Mo", 6.561, 4.788, 17.662], ["Mo", 0.267, 3.815, 17.931], ["O", 7.515, 1.672, 19.706], ["Mo", -2.255, 7.462, 18.21], ["O", 5.126, 0.146, 19.711], ["Mo", 3.855, 0.125, 18.083], ["Mo", 1.087, 6.072, 17.764], ["Mo", 4.209, 6.159, 17.473], ["O", 2.901, 8.249, 19.887], ["O", -2.424, 9.337, 17.373], ["Mo", 4.467, 9.138, 17.49], ["O", 5.559, 0.49, 17.135]]}, "run_times": ["r²SCAN relaxation of a bulk crystal, in our DFT code (1 atoms): 4 s on 8 vCPUs (AMD EPYC).", "r²SCAN relaxation of the bulk crystals on their common plane lattice, in our DFT code (1 atoms): 13 s on 8 vCPUs (AMD EPYC).", "melting and quenching of the film with the learned potentials PET-MAD-XS and PET-MAD (147 atoms): 867 s on 16 vCPUs (Intel Xeon).", "r²SCAN relaxation of the stack, in our DFT code, 4 runs (147 atoms): 46 to 64 s each on one H200.", "r²SCAN single point, in our DFT code, 21 runs (60 to 147 atoms): 40 to 241 s each on one H200.", "search for the weakest rigid cut with the learned potentials PET-MAD-XS and PET-MAD, 3 runs (147 atoms): 61 to 82 s each on 16 vCPUs (AMD EPYC, Intel Xeon).", "r²SCAN relaxation of one of the parted halves, in our DFT code, 7 runs (66 to 81 atoms): 15 to 49 s each on one H200.", "PBEsol relaxation of a bulk crystal, in our DFT code (1 atoms): 7 s on 8 vCPUs (AMD EPYC).", "PBEsol single point, in our DFT code, 8 runs (60 to 147 atoms): 20 to 52 s each on one H200.", "RPBE relaxation of a bulk crystal, in our DFT code (1 atoms): 6 s on 8 vCPUs (AMD EPYC).", "RPBE single point, in our DFT code, 9 runs (60 to 147 atoms): 19 to 52 s each on one H200.", "PBEsol single point, in our DFT code (80 atoms): 25 s on one H100.", "r²SCAN transmission in our DFT code, 3 runs (267 atoms): 139 to 357 s each on one H200.", "PBEsol transmission in our DFT code (267 atoms): 135 s on one H200.", "LAK transmission in our DFT code (267 atoms): 166 s on one H200."]}